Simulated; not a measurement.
{"formula": "PtS2", "space_group": "R-3m", "property": "point defect", "of": {"defect": "P on S's site"}, "method": {"name": "HSE06 supercell at one k-point, with the atoms held where r²SCAN+rVV10 left them after a search in PBEsol, and corrected for its size", "program": "VASP 6.6.1, with our DFT code for the band gap and the permittivities, and pydefect 0.10.1 for the correction"}, "notes": ["Charges from +1 to −1 were calculated, in a supercell of 48 atoms whose images lie 9.8 Å apart. There, at one mean-value k-point, away from Γ, VASP relaxed eight defect structures with PBEsol, and then, with r²SCAN+rVV10, the best at each charge that the defect held. A relaxation stops, often at its first step in the second functional, once it is predicted to gain under 4 meV more in the first or 8 meV in the second, and that gain is counted. One that runs out of steps may have up to 50 meV left. The size correction (after Kumagai and Oba) uses a static permittivity of 6.2 to 15.1 by axis.", "Only the nearest neighbours are listed, so longer bonds may be left out.", "The remaining notes are on the crystal's structure and ground state.", "The gap in r²SCAN+rVV10 is typically 20 to 30% too narrow, by our tests."], "values": {"host_band_gap_eV": 1.76, "stable_charges": [1, 0, -1], "transition_levels": [{"charges": "+1/0", "above_valence_band_eV": 0.18, "below_conduction_band_eV": 1.58}, {"charges": "0/-1", "above_valence_band_eV": 0.82, "below_conduction_band_eV": 0.94}]}, "structure": {"cell": {"a": 3.529, "c": 16.569}, "sites": [["Pt", "3a", 0, 0, 0], ["S", "6c", 0, 0, 0.2583]], "relaxed_in": "r²SCAN+rVV10", "starting_structure": "a calculated one from the Open Quantum Materials Database"}, "ground_state": {"method": "r²SCAN+rVV10", "program": "our DFT code", "energy_above_hull_meV_per_atom": 9, "magnetic_order": "none"}, "notes_on_the_results": {"notes": ["VASP then ran HSE06 on three of the defect's structures and on the perfect cell, with the atoms held. Those are the states that were stable in r²SCAN or might become so, and the hybrid hasn't tested any other charge. The valence-band top is the perfect cell's highest level, moved by r²SCAN's step from its k-point to the true top, and the gap of 1.8 eV is HSE06's by our DFT code. These values leave out spin–orbit coupling, which widens the ground state's gap by 0.02 eV.", "As the Fermi level rises through the gap, the defect's charge goes from +1 to 0, then −1. (+1/0) lies 0.18 eV above the valence-band top and 1.58 eV below the conduction-band bottom. (0/−1) lies 0.82 eV above the valence-band top and 0.94 eV below the conduction-band bottom.", "Counting from the valence-band top, the study from r²SCAN+rVV10's energies, in the same gap, has (+1/0) at 0.38 eV; (0/−1) at 0.96 eV.", "At a charge of −1, it has 3 Pt at 2.38 Å, where S had 3 Pt at 2.39 Å. At a charge of 0, with one unpaired electron and 41% of the atoms' spin on one P and one S, it has 3 Pt at 2.35 Å, where S had 3 Pt at 2.39 Å. At a charge of +1, it has 3 Pt at 2.32 Å, where S had 3 Pt at 2.39 Å.", "The remaining notes are on the crystal's structure and ground state.", "The crystal lies 9 meV per atom above another structure of this formula, a measured one (COD 1541044) in space group P-3m1."], "on_the_method": {"known_error": "Only two deep acceptors' levels were checked, which were 0.06 and 0.13 eV deeper than measured."}}, "run_times": {"this_property": ["Our DFT code, r²SCAN single point, 2 runs (3 atoms): 4 s (196 k-points) and 9 s (784 k-points) on 4 vCPUs.", "Our DFT code, r²SCAN single point with band energies, 2 runs (3 atoms, 196 k-points): 4 s (bands at 31 k-points) and 5 s (bands at 100 k-points) on 4 vCPUs (Intel Xeon).", "Our DFT code, HSE06 single point with band energies, 2 runs (3 atoms, 256 k-points): 11 s (bands at 1 k-point) and 16 s (bands at 4 k-points) on 16 vCPUs.", "Our DFT code, r²SCAN single point with band energies (3 atoms, 320 k-points, bands at 4 k-points): 4 s on 4 vCPUs (AMD EPYC).", "Our DFT code, r²SCAN DFPT Γ-point phonons, permittivity and Born charges with their ground state (3 atoms, 392 k-points, further k-points of its own for the field's response): 26 s on 4 vCPUs (Intel Xeon).", "pydefect, finite-size charge corrections, 10 runs: 2 to 3 s each on 4 vCPUs (AMD EPYC), summing to 24 s.", "Its runs, timed or not, include those on the perfect crystal, and the semilocal search for the defect's structures."]}}